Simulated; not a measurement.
{"formula": "CaCrF6", "space_group": "R-3", "property": "band gap and magnetic moments under pressure", "method": {"name": "r²SCAN+U (U = 1 eV on Cr), from cells of slightly less and more volume with the shape and atoms relaxed, at 0 K", "program": "dft", "known_error": "In our tests of r²SCAN on nine mostly stiff crystals without moments, the gap's dE/d ln V was on average 1.0 eV from the measured one and its dE/dP 7 meV per GPa, though a soft crystal's error per GPa can be many times that, and those tests say nothing of a magnet's slopes."}, "notes": ["The remaining notes are on the crystal's structure and ground state.", "In our tests on five chlorides and bromides, the gap in r²SCAN with a U was up to 1.5 eV too narrow. We have tested no fluoride, whose gap may be several eV too narrow.", "r²SCAN+U can choose the wrong magnetic order, or give one to a crystal that really has none."], "caution": "Some of these results are doubtful; see the notes after them.", "structure": {"cell": {"a": 5.273, "c": 14.243}, "sites": [["Ca", "3a", 0, 0, 0], ["Cr", "3b", 0, 0, 0.5], ["F", "18f", -0.019, 0.2718, 0.4255]], "relaxed_in": "r²SCAN+U (U = 1 eV on Cr)", "starting_structure": "a measured one from the Crystallography Open Database"}, "values": {"gap_slope_with_pressure_meV_per_GPa": -54.0, "gap_slope_with_log_volume_eV": 0.53, "least_direct_gap_slope_with_log_volume_eV": 0.4, "log_moment_slope_with_log_volume": -0.01, "hydrostatic_bulk_modulus_GPa": 9.8}, "ground_state": {"method": "r²SCAN+U", "program": "dft", "energy_above_hull_meV_per_atom": 0, "band_gap_eV": 1.12, "magnetic_order": "ferromagnetic", "kind_of_order_is_decided_in_this_method": false}, "notes_on_the_results": {"notes": ["With 2% less and more volume (steps of 0.02 in ln V), and the shape and atoms relaxed, in the same magnetic order, the pressure changes by +0.21 and −0.18 GPa, which is a bulk modulus of 9.8 GPa. Each 1% of volume changes a by 0.54% and c by −0.09%.", "The r²SCAN+U gap changes by −11 meV when squeezed and by +10 meV when stretched, so dE/d ln V is 0.53 eV and dE/dP is −54.0 meV per GPa.", "The least direct gap changes by −8 meV when squeezed and by +8 meV when stretched, so its dE/d ln V is 0.40 eV and its dE/dP is −40.7 meV per GPa.", "The integral of the spin density's size, which is 0.27 μB per atom, changes by +0.01% when squeezed and by −0.02% when stretched, so d ln m/d ln V is −0.01. The net moment doesn't change.", "A slope of under 1 eV in the volume is within the method's error, so even its sign is unsure.", "The remaining notes are on the crystal's structure and ground state.", "The magnetic order is undecided, since the lowest states are too close to rank with confidence.", "The gap depends on the order: in r²SCAN+U and on the same k-points, another state, with opposed spins and no net moment, has a gap that is 0.10 eV wider."]}, "run_times": {"this_property": ["r²SCAN+U relaxation in a fixed cell, 5 runs (8 atoms, 7×7×7 k-mesh, spin-polarised): from 9 s (2 steps) to 12 s (3 steps) on 16 vCPUs (AMD EPYC), summing to 57 s.", "r²SCAN+U single point with band energies, 3 runs (8 atoms, 7×7×7 k-mesh, bands at 52 k-points, spin-polarised): 8 to 9 s each on 16 vCPUs (AMD EPYC), summing to 26 s.", "Together these used 22 vCPU-minutes."]}}